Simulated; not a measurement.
{"formula": "La3Ni2P2N3", "space_group": "I4/mmm", "property": "surface energy and work function", "of": {"face": "(1 0 1)", "terminations": ["Ni, with P at 0.21 Å beneath it as cut", "La, with N at 0.46 Å and La at 0.92 Å beneath it as cut"]}, "method": {"name": "r²SCAN on a slab", "program": "dft", "known_error": "In our r²SCAN tests, work functions were 0.2 eV too low on average and up to 0.7 (37 faces of 16 crystals), and five elements' mean surface energies within 21% of measurement; compounds' are untested."}, "notes": ["The slab has no spin, so any moment that Ni would take up at the face is left out.", "The surface stress is rough: in our test on one face of a metal, it went from 0.8 to 1.9 N/m with the mesh and the thickness.", "The cut breaks 16.9 La–La (3.77 to 3.80 Å), 14.5 La–N (2.69 Å), 9.7 La–Ni (3.31 Å), 9.7 La–P (3.10 Å), 4.8 Ni–Ni (2.69 Å) and 4.8 Ni–P (2.24 Å) bonds per nm², for the two new faces together.", "The slab's two sides differ, so its energy and stress are their means, and any pair of numbers is in the order of the terminations.", "The slab is bare and stoichiometric. A learned potential (PET-OMat) chose its cut and starting positions, from which r²SCAN relaxed it, with its middle held. A reconstruction may have been missed, and no other thickness was tried."], "structure": {"cell": {"a": 3.803, "c": 21.396}, "sites": [["La", "2a", 0, 0, 0], ["La", "4e", 0, 0, 0.3766], ["Ni", "4d", 0, 0.5, 0.25], ["P", "4e", 0, 0, 0.1951], ["N", "2b", 0, 0, 0.5], ["N", "4e", 0, 0, 0.1152]], "relaxed_in": "r²SCAN", "starting_structure": "a guess, made by putting other elements into another crystal's structure, and relaxing or resizing it with learned potentials", "slab": {"atoms": 30, "thickness_A": 11.2, "surface_cell": {"a": 3.8, "b": 11.03, "gamma": 99.9}}}, "values": {"mean_surface_energy_J_per_m2": 1.49, "work_function_eV": [3.39, 2.2], "mean_tensile_surface_stress_averaged_over_directions_N_per_m": 0.7, "outer_atoms_move_out_from_slab_middle_A": [{"Ni": -0.3}, {"La": -0.16}]}, "ground_state": {"method": "r²SCAN", "program": "dft", "energy_above_hull_meV_per_atom": 0, "magnetic_order": "none"}, "notes_on_the_results": {"notes": ["Another cut of this face gives 1.54 J/m², as the mean of its two sides.", "Another cut of this face gives 1.61 J/m²."]}, "run_times": {"this_property": ["The learned potential PET-OMat, first guess at the structure, which DFT may not use (10 atoms): 7 s on 4 vCPUs (Intel Xeon).", "The learned potential PET-OMat, screening and relaxations of candidate slabs, 3 runs (at most 112 atoms): from 52 s (1 face) to 5.3 min (14 faces) on 16 vCPUs, summing to 7.5 min.", "r²SCAN relaxation in a fixed cell (10 atoms, 100 k-points, cell with vacuum, 5 steps): 26 s on 4 vCPUs (AMD EPYC).", "r²SCAN relaxation in a fixed cell, 5 runs (cell with vacuum): from 1.8 min (30 atoms, 40 k-points, 6 steps) to 4.4 min (60 atoms, 20 k-points, 9 steps) on 16 vCPUs, summing to 12 min.", "r²SCAN single point (10 atoms, 225 k-points, cell with vacuum): 23 s on 4 vCPUs (AMD EPYC).", "r²SCAN single point, 10 runs: from 31 s (10 atoms, 1,575 k-points) to 2.8 min (80 atoms, 40 k-points, cell with vacuum) on 16 vCPUs (AMD EPYC), summing to 15 min.", "Together these used 9.2 vCPU-hours.", "These runs were for 6 cuts of its faces together."]}}